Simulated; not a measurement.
{"formula": "CsCa(CO3)F", "space_group": "P-62m", "property": "phonon spectrum", "method": {"name": "harmonic phonons by finite displacements in r²SCAN", "program": "The DFT code for the forces and phonopy 4.13 for the interpolation, with our own scripts for the force constants and sums", "known_error": "In our tests of r²SCAN on insulators without moments, the highest optical frequency at Γ, without any longitudinal shift, was typically 1.3% from the measured one (91 crystals) and the entropy at 298 K 1.2% (62), with nine in ten within about 6 and 4%, but one soft polar mode was 30% too low."}, "notes": ["The force constants are from frozen waves at 4 distinct wavevectors, on a superlattice that is at least 9 Å across.", "The LO–TO splitting is from Born charges and ε∞ found by perturbation theory with r²SCAN.", "The optical frequencies at Γ are without the shift of the longitudinal modes.", "On a superlattice under 10 Å across the displacements may be off by 5% or more, since it has few of the long waves on which they rest.", "The sums over the modes are given whether or not the crystal survives to each temperature, and leave out anharmonicity and thermal expansion.", "An instability between the calculated wavevectors could be missed, as could a weak one to a uniform strain.", "The Debye temperature is that of a Debye spectrum with the same mean frequency, and can lie far from the usual one, which rests on the sound waves.", "The dispersion's lines are in the reciprocal axes of the conventional cell, and run from Γ up to the wave that doubles the primitive cell. A point with * is interpolated, which is least sure for the lowest branches, and can make a real mode imaginary. At ζ = 0 the longitudinal modes have their shift for that direction. On a superlattice under 10 Å across, a low mode with * can be off by half or more, as one was in our test of HfVGe.", "The remaining notes are on the crystal's structure and ground state.", "The gap in r²SCAN is typically 20 to 30% too narrow, by our tests."], "structure": {"cell": {"a": 9.282, "c": 4.549}, "sites": [["Cs", "3f", 0.279, 0, 0], ["Ca", "3g", 0.6135, 0, 0.5], ["C", "1b", 0, 0, 0.5], ["C", "2d", "1/3", "2/3", 0.5], ["O", "3g", 0.8614, 0, 0.5], ["O", "6k", 0.2068, 0.5183, 0.5], ["F", "3f", 0.6158, 0, 0]], "relaxed_in": "r²SCAN", "starting_structure": "a measured one from the Crystallography Open Database"}, "values": {"has_imaginary_modes": false, "highest_frequency_cm-1": 1532, "optical_frequencies_at_gamma_cm-1": [64, 75, 75, 76, 78, 78, 98, 98, 102, 102, 114, 128, 128, 132, 137, 141, 147, 148, 155, 155, 156, 156, 169, 179, 179, 192, 192, 200, 200, 214, 215, 215, 215, 236, 236, 251, 251, 258, 266, 334, 334, 334, 692, 692, 709, 709, 718, 718, 844, 844, 860, 1072, 1073, 1118, 1434, 1434, 1474, 1474, 1496, 1496], "highest_longitudinal_frequency_at_gamma_cm-1": 1532, "frequencies_at_zone_boundary_cm-1": {"M": [47, 51, 52, 55, 67, 68, 73, 74, 82, 98, 102, 103, 108, 113, 116, 130, 130, 143, 143, 147, 150, 153, 160, 163, 164, 167, 169, 178, 180, 184, 184, 188, 191, 216, 216, 231, 236, 248, 249, 270, 308, 310, 334, 334, 334, 692, 692, 709, 713, 716, 719, 844, 844, 860, 1073, 1073, 1118, 1438, 1445, 1459, 1504, 1512, 1530], "L": [59, 61, 64, 66, 68, 70, 84, 84, 86, 111, 113, 116, 124, 125, 126, 129, 129, 134, 152, 156, 161, 163, 166, 167, 178, 179, 190, 201, 203, 206, 212, 215, 217, 234, 239, 240, 248, 254, 261, 284, 290, 293, 354, 360, 364, 690, 690, 708, 711, 714, 717, 849, 850, 864, 1072, 1073, 1118, 1432, 1433, 1455, 1457, 1467, 1472], "A": [61, 63, 65, 65, 67, 67, 84, 84, 95, 95, 100, 109, 120, 120, 126, 135, 135, 147, 156, 157, 157, 167, 167, 174, 177, 180, 180, 199, 202, 202, 213, 228, 228, 235, 235, 244, 251, 251, 253, 278, 278, 303, 353, 353, 370, 690, 690, 708, 708, 716, 716, 849, 851, 864, 1072, 1073, 1118, 1426, 1426, 1464, 1464, 1465, 1465]}, "dispersion_cm-1": {"(ζ, 0, 0)": {"ζ = 0": [0, 0, 0, 64, 75, 75, 76, 78, 78, 98, 102, 102, 105, 114, 128, 130, 132, 137, 141, 147, 148, 155, 155, 156, 163, 169, 179, 179, 192, 192, 200, 200, 214, 215, 215, 215, 236, 239, 251, 258, 266, 334, 334, 334, 337, 692, 692, 709, 711, 718, 719, 844, 844, 860, 1072, 1073, 1118, 1434, 1472, 1474, 1483, 1496, 1532], "ζ = 1/4*": [25, 29, 49, 64, 68, 71, 71, 78, 81, 98, 103, 105, 106, 114, 121, 126, 134, 142, 142, 145, 147, 154, 157, 158, 165, 168, 178, 180, 181, 185, 191, 192, 203, 215, 221, 226, 236, 241, 251, 266, 280, 330, 334, 334, 334, 692, 692, 709, 711, 718, 719, 844, 844, 860, 1072, 1073, 1118, 1435, 1456, 1464, 1497, 1506, 1531], "ζ = 1/2": [47, 51, 52, 55, 67, 68, 73, 74, 82, 98, 102, 103, 108, 113, 116, 130, 130, 143, 143, 147, 150, 153, 160, 163, 164, 167, 169, 178, 180, 184, 184, 188, 191, 216, 216, 231, 236, 248, 249, 270, 308, 310, 334, 334, 334, 692, 692, 709, 713, 716, 719, 844, 844, 860, 1073, 1073, 1118, 1438, 1445, 1459, 1504, 1512, 1530]}, "(ζ, ζ, 0)": {"ζ = 0": [0, 0, 0, 64, 75, 75, 76, 78, 78, 98, 102, 102, 105, 114, 128, 130, 132, 137, 141, 147, 148, 155, 155, 156, 163, 169, 179, 179, 192, 192, 200, 200, 214, 215, 215, 215, 236, 239, 251, 258, 266, 334, 334, 334, 337, 692, 692, 709, 711, 718, 719, 844, 844, 860, 1072, 1073, 1118, 1434, 1472, 1474, 1483, 1496, 1532], "ζ = 1/3*": [53, 56, 56, 57, 57, 57, 76, 76, 80, 94, 106, 106, 107, 107, 112, 134, 134, 142, 145, 145, 152, 154, 160, 163, 163, 164, 164, 177, 186, 186, 190, 196, 196, 198, 216, 216, 237, 250, 250, 294, 301, 301, 334, 334, 334, 692, 692, 708, 715, 715, 719, 844, 844, 860, 1073, 1073, 1118, 1442, 1442, 1452, 1511, 1511, 1528], "ζ = 1/2": [47, 51, 52, 55, 67, 68, 73, 74, 82, 98, 102, 103, 108, 113, 116, 130, 130, 143, 143, 147, 150, 153, 160, 163, 164, 167, 169, 178, 180, 184, 184, 188, 191, 216, 216, 231, 236, 248, 249, 270, 308, 310, 334, 334, 334, 692, 692, 709, 713, 716, 719, 844, 844, 860, 1073, 1073, 1118, 1438, 1445, 1459, 1504, 1512, 1530]}, "(0, 0, ζ)": {"ζ = 0": [0, 0, 0, 64, 75, 75, 76, 78, 78, 98, 98, 102, 102, 118, 128, 128, 132, 137, 141, 148, 148, 155, 155, 156, 156, 179, 179, 192, 192, 200, 200, 204, 214, 215, 215, 215, 236, 236, 251, 251, 258, 266, 334, 334, 410, 692, 692, 709, 709, 718, 718, 844, 847, 862, 1072, 1073, 1118, 1434, 1434, 1474, 1474, 1496, 1496], "ζ = 1/4*": [43, 43, 64, 70, 70, 71, 74, 79, 79, 98, 98, 116, 121, 121, 128, 140, 140, 148, 151, 155, 155, 161, 164, 166, 166, 175, 175, 206, 206, 209, 213, 214, 214, 228, 228, 235, 235, 239, 251, 251, 256, 256, 347, 347, 398, 691, 691, 709, 709, 717, 717, 846, 849, 863, 1072, 1073, 1118, 1431, 1431, 1468, 1468, 1480, 1480], "ζ = 1/2": [61, 63, 65, 65, 67, 67, 84, 84, 95, 95, 100, 109, 120, 120, 126, 135, 135, 147, 156, 157, 157, 167, 167, 174, 177, 180, 180, 199, 202, 202, 213, 228, 228, 235, 235, 244, 251, 251, 253, 278, 278, 303, 353, 353, 370, 690, 690, 708, 708, 716, 716, 849, 851, 864, 1072, 1073, 1118, 1426, 1426, 1464, 1464, 1465, 1465]}}, "density_of_states": {"bin_width_cm-1": 100, "percent_of_modes": [15, 32, 19, 5, 0, 0, 3, 6, 5, 0, 3, 2, 0, 0, 8, 1]}, "mean_frequency_cm-1": 421, "mean_frequency_by_element_cm-1": {"Cs": 76, "Ca": 220, "C": 1004, "O": 481, "F": 207}, "debye_temperature_of_the_mean_frequency_K": 808, "widest_gap_cm-1": 308, "branch_groups": [{"branches": 45, "range_cm-1": [0, 410], "kinetic_energy_percent": {"O": 36, "Ca": 20, "Cs": 20, "F": 20}}, {"branches": 2, "range_cm-1": [690, 692], "kinetic_energy_percent": {"O": 90}}, {"branches": 4, "range_cm-1": [708, 719], "kinetic_energy_percent": {"O": 93}}, {"branches": 2, "range_cm-1": [844, 851], "kinetic_energy_percent": {"C": 78, "O": 22}}, {"branches": 1, "range_cm-1": [860, 864], "kinetic_energy_percent": {"C": 81, "O": 19}}, {"branches": 2, "range_cm-1": [1072, 1073], "kinetic_energy_percent": {"O": 100}}, {"branches": 1, "range_cm-1": [1117, 1118], "kinetic_energy_percent": {"O": 100}}, {"branches": 6, "range_cm-1": [1426, 1532], "kinetic_energy_percent": {"C": 73, "O": 27}}], "zero_point_energy_meV_per_atom": 78.3, "vibrational_free_energy_meV_per_atom": {"50 K": 78, "100 K": 75, "200 K": 61, "298 K": 40, "600 K": -61, "1000 K": -247}, "vibrational_entropy_J_per_K_mol_atoms": {"50 K": 2.6, "100 K": 8.2, "200 K": 17.7, "298 K": 24.6, "600 K": 38.7, "1000 K": 50.3}, "isochoric_heat_capacity_J_per_K_mol_atoms": {"50 K": 5.2, "100 K": 11.1, "200 K": 16.0, "298 K": 18.3, "600 K": 21.9, "1000 K": 23.6}, "isochoric_specific_heat_at_298_K_J_per_g_K": 0.507, "mean_on_site_force_constant_N_per_m": {"Cs": 51, "Ca": 130, "C": 893, "O": 378, "F": 58}, "rms_displacement_along_one_axis_at_298_K_Å": {"Cs": 0.111, "Ca": 0.089, "C": 0.093, "O": 0.117, "F": 0.132}, "rms_displacement_along_one_axis_at_0_K_Å": {"Cs": 0.043, "Ca": 0.048, "C": 0.054, "O": 0.067, "F": 0.073}, "rms_displacement_by_axis_at_298_K_Å": {"Cs": {"c": 0.102, "perpendicular to c": 0.115}, "Ca": {"c": 0.089, "perpendicular to c": 0.09}, "C": {"c": 0.104, "perpendicular to c": 0.087}, "O": {"c": 0.146, "perpendicular to c": 0.099}, "F": {"c": 0.092, "perpendicular to c": 0.148}}}, "ground_state": {"method": "r²SCAN", "program": "dft", "energy_above_hull_meV_per_atom": 0, "magnetic_order": "none"}, "notes_on_the_results": {"notes": ["The zone's boundary is listed only where a wave doubles the cell. The softest mode there has 64% of its kinetic energy on Cs, 15% on O and 12% on Ca, and moves the atoms mostly along c. Cs moves furthest."]}, "run_times": {"this_property": ["r²SCAN single point (21 atoms, 72 k-points): 20 s on 4 vCPUs (AMD EPYC).", "r²SCAN single point, 63 runs: from 9 s (21 atoms, 72 k-points) to 38 s (42 atoms, 36 k-points) on 16 vCPUs (AMD EPYC), summing to 25 min.", "r²SCAN DFPT permittivity and Born charges with their ground state (21 atoms, 45 k-points, further k-points of its own for the field's response): 18 s on 16 vCPUs (AMD EPYC).", "phonopy, phonon spectrum and thermal properties from given force constants (21 atoms): 7 s on 4 vCPUs (Intel Xeon).", "phonopy, phonon density of states from given force constants (21 atoms): 2 s on 4 vCPUs (Intel Xeon).", "phonopy, phonon dispersion from given force constants (21 atoms): 2 s on 4 vCPUs (Intel Xeon).", "Together these used 6.8 vCPU-hours."]}}